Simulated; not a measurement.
{"material": "amorphous Hf₈₀Ti₂₀ oxide", "nominal_atomic_percent": {"Hf": 26.67, "O": 66.67, "Ti": 6.67}, "how_its_cells_were_made": "The learned potential PET-MAD-S 1.6 cooled 6 melts of about 102 atoms (starting temperature 4200 to 4500 K) at 93 to 98 K/ps, with its pressure corrected to DFT's, to 45% of their starting temperature, and then to 300 K in a few ps. VASP, in r²SCAN+rVV10 without spin, then relaxed each glass's atoms and volume at 0 K. Springs kept the hot anions from pairing. So fast a quench leaves more disorder than a real glass has, and the composition may really crystallise or unmix.", "cell": "Number 3 of 6. One cell's values scatter about the glass's.", "atoms_in_the_cell": {"Hf": 27, "O": 66, "Ti": 6}, "structure": {"method": "A learned potential's quench, last relaxed in r²SCAN+rVV10 by our DFT code.", "cubic_cell_side_angstrom": 10.664, "positions_angstrom": {"Hf": [[5.97, 8.37, 7.81], [5.81, 0.16, 5.08], [6.08, 3.18, 4.33], [2.96, 9.26, 3.55], [3.03, 5.54, 3.88], [1.6, 9.85, 10.15], [8.34, 6.71, 1.61], [9.5, 3.28, 2.91], [9.25, 8.88, 9.83], [10.61, 5.52, 9.04], [5.2, 4.94, 0.93], [7.25, 1.58, 7.63], [10.51, 8.64, 3.96], [3.85, 0.57, 8.13], [4.65, 9.39, 0.67], [5.36, 5.82, 6.18], [7.95, 10.57, 1.85], [2.07, 3.92, 0.7], [4.6, 1.76, 1.71], [7.59, 5.24, 9.4], [3.34, 7.17, 9.04], [9.76, 1.95, 10.48], [1.33, 1.08, 2.34], [2.2, 4.14, 7.46], [8.82, 7.56, 6.67], [4.96, 3.49, 8.88], [0.78, 9.49, 7.04]], "O": [[9.07, 6.66, 10.15], [2.21, 7.35, 3.03], [10.2, 7.37, 2.36], [4.51, 4.36, 4.69], [7.01, 4.68, 5.5], [6.76, 7.69, 5.92], [2.15, 5.64, 5.73], [10.63, 0.64, 6.18], [5.38, 10.23, 7.18], [2.74, 2.48, 2.15], [1.06, 9.63, 2.52], [3.54, 0.04, 10.02], [2.81, 8.19, 0.29], [9.34, 4.02, 9.72], [3.37, 5.12, 1.89], [3.24, 2.49, 8.21], [7.67, 0.17, 6.03], [8.65, 1.93, 1.51], [5.98, 0.26, 1.08], [2.44, 0.59, 4.08], [5.81, 2.03, 5.99], [7.96, 8.71, 0.94], [6.69, 6.2, 0.49], [1.84, 6.07, 8.4], [6.37, 3.89, 10.3], [6.38, 6.27, 8.12], [4.12, 5.49, 9.94], [4.22, 4.64, 7.35], [7.92, 8.72, 8.25], [8.8, 2.36, 6.48], [5.55, 1.58, 8.79], [1.0, 0.96, 0.28], [4.29, 7.35, 7.26], [0.06, 10.19, 8.85], [5.69, 3.46, 2.28], [8.52, 1.4, 9.06], [0.14, 1.79, 3.87], [0.32, 3.04, 1.44], [8.68, 4.83, 2.11], [4.59, 6.81, 4.52], [8.81, 5.69, 7.65], [2.34, 8.99, 8.4], [10.38, 7.78, 7.97], [9.64, 9.15, 5.79], [1.49, 8.92, 5.1], [4.02, 3.11, 0.14], [0.14, 4.52, 7.07], [9.49, 4.18, 4.83], [5.11, 8.43, 9.62], [2.33, 0.35, 6.8], [6.76, 9.77, 3.59], [1.34, 3.83, 9.44], [7.05, 3.65, 7.91], [4.48, 9.39, 4.83], [9.28, 10.28, 3.47], [4.72, 8.35, 2.38], [10.06, 6.82, 5.11], [7.19, 7.04, 3.2], [9.26, 10.59, 0.3], [5.16, 1.41, 3.62], [3.38, 10.58, 1.87], [8.01, 2.08, 4.0], [0.33, 8.4, 0.1], [1.95, 3.04, 5.78], [1.06, 4.82, 3.54], [1.04, 5.79, 0.46]], "Ti": [[1.5, 1.4, 5.41], [0.39, 5.24, 5.18], [1.2, 7.33, 1.39], [8.6, 4.13, 6.48], [5.9, 8.06, 3.86], [9.09, 0.8, 5.07]]}}, "density": {"method": "The volume that VASP's r²SCAN+rVV10 gave after the learned potential's quench.", "known_error": "It was 4% from the measured density (root mean square) in 45 oxide glasses and dense films.", "g_per_cm3": 8.44}, "thermal_conductivity": {"method": "Calculated by the harmonic theory of Allen and Feldman, in r²SCAN+rVV10 without spin, by our plane-wave PAW DFT code. That relaxed the cell's atoms again at its volume, to 0.003 eV/Å, and found its force constants by perturbation theory, at 500 eV and Γ. They were interpolated to 4×4×4 wavevectors, with the long-ranged forces of the Born charges. A mode's diffusivity sums its couplings to the others by the heat flux, and we gave that sum's delta function a Gaussian's standard deviation of 1.2 meV, which is four spacings of the lower half of the modes. The modes have Bose–Einstein statistics, and the structure is frozen at every temperature. Anharmonicity, the long free paths of sound waves, any electrons' heat and a film's interfaces are left out.", "known_error": "It usually reads low, and it failed its check on films. For about 55 bulk oxide glasses at room temperature, it gave a median 0.8 of the measured value, and 0.65 to 1.1 for eight in ten. About a quarter of those were measured as diffusivities, which we multiplied by our own heat capacities. For 19 oxide and nitride films the median was 0.8 too, but that range was 0.5 to 1.6, and it predicted the changes between one laboratory's films no better than assuming none. In–Zn and In–Ga–Zn oxides read 0.45 to 0.75, and no oxide of Hf or Zr could be checked. Other temperatures are nearly unchecked, and the cold values can be much lower still, as Si₃N₄'s was at 100 K.", "at_300_k_w_per_m_k": 0.827, "along_x_y_and_z_at_300_k_w_per_m_k": [0.847, 0.795, 0.838], "by_temperature_w_per_m_k": {"100 K": 0.386, "150 K": 0.544, "200 K": 0.668, "250 K": 0.76, "300 K": 0.827, "400 K": 0.911, "500 K": 0.958, "600 K": 0.986}}, "dielectric_response": {"method": "Perturbation theory in r²SCAN+rVV10 by our DFT code, on a shifted 2×2×2 mesh, with the ions' part from the harmonic modes at Γ. One soft mode can dominate that part in a cell.", "known_error": "These weren't themselves checked against measurements. In 356 oxide cells both constants were a median 2% above those of a method in VASP, whose static constant erred by about 25% against measured oxides. That one was 1.6 to 1.8 times too high for five of nine films with much La or Zr, and only 0.4 to 0.6 of the four highest measured constants, those of Nb₂O₅, SrTa₂O₆, LaLuO₃ and a bismuth borate.", "electronic_dielectric_constant": 4.58, "static_dielectric_constant": 22.2, "mean_born_charges_e": {"Hf": 5.12, "O": -2.54, "Ti": 4.86}}, "run_times": ["r²SCAN+rVV10 relaxation, perturbation theory with a field and Allen–Feldman sums in our DFT code (99 atoms): 895 s on 16 vCPUs (AMD EPYC)."]}